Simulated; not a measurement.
{"step": "Ge–H + H in a bond of the channel → bare Ge + H₂, in a cell of charge −1", "site": "a dangling bond on Ge, backed by two Ge and one Si", "place": "0.5 Å into the Si₀.₂₅Ge₀.₇₅ from interface 2, relaxed Si₀.₂₅Ge₀.₇₅(001) under SiO₂", "stack": "SiO₂ on relaxed Si₀.₂₅Ge₀.₇₅(001)", "series": ["H that takes the H off one passivated site (at H109, a dangling bond on Ge, backed by two Ge and one Si) in a stack of SiO₂ on relaxed Si₀.₂₅Ge₀.₇₅(001), by that H", "the step X–H + H in a bond of the channel → bare X + H₂, in a cell of charge −1 (X is the site's own atom), at the dangling bonds in a stack of SiO₂ on relaxed Si₀.₂₅Ge₀.₇₅(001)"], "model": "The clean cell has 212 atoms and is 11.2 × 11.2 Å in the plane. It repeats 18 Å of Si₀.₂₅Ge₀.₇₅ and 12 Å of amorphous SiO₂, with no vacuum. In the plane the Si₀.₂₅Ge₀.₇₅ has r²SCAN's lattice constant (a = 5.611 Å). The alloy is ordered, but its atoms that bond to the film's anions are all Si, and those that bear H are Ge. Its band edges are those of a 16-atom cell of another order, which in r²SCAN lay within 0.06 eV (about 10% of the gap) of the mean of six random 64-atom ones. The film is one small, fully bonded network of about 2.2 g/cm³, which stands in for the glass. The channel's atoms with one, two and three bonds to O number 5, 2 and 1 at interface 1, and 4, 3 and 2 at interface 2. The cell has the bonds of a model of SiO₂ on relaxed Si₀.₅Ge₀.₅(001). That is one of 48 networks that were annealed by switching bonds under a model of springs, with four H atoms on chosen sorts of site. The learned potential PET-MAD relaxed the lowest, and r²SCAN chose among eight for a low energy, a clean gap, a small field in the channel and a usual density. The cell was aged until 47 anneals and pushes with PET-MAD proposed nothing that r²SCAN put 0.01 eV lower. r²SCAN then relaxed its atoms and its period. A real interface has many local structures, and this is only one. The alloy's order has two planes of pure Ge and two of half Ge in turn, which a trend with depth will follow.", "method": "Plane-wave PAW DFT in our DFT code, with waves that fade out about a cutoff of 510 eV and end at 561, the one k-point (¼, ¼, ¼) and 0.01 eV of Gaussian smearing. A model of springs sketched routes for this step, with its possible partners and the sides from which they meet. A learned potential followed those, and proposed 4 routes. The meta-GGA r²SCAN took a single point at each one's top, and relaxed the ends of the lowest 3, with all atoms free in a fixed lattice. It ran a climbing-image nudged elastic band of five inner images on 3 of them, and the one with about the lowest top is given, with a preference for the named bonds and for low ends. The screened hybrid HSE06 then relaxed that route's ends and band again. The values in the double range-separated hybrid HISS are single points on HSE06's structures. A charge's periodic images are removed by this study's own solution of Komsa and Pasquarello's model for layered dielectrics. A band edge is the bulk's in the same functional, lined up by the potential in its layer. Every functional's start, top and end were solved with a search for lower electronic states. This is one step at one site of one model, and another mechanism can be lower. The energies have no vibrations, tunnelling or temperature.", "known_errors": "Against 10 measured activation energies of H₂'s reaction with dangling bonds and of the H's loss, with zero-point terms, HSE06 was 0.35 eV off on average (16% of their size). That missed our marks, but beat predicting no change between like cases. The others' mean misses were: HISS 0.36 eV (17%), r²SCAN 0.39 eV (18%). At the Si and Ge of a channel, its barriers counted from H₂ in the gas were on average 0.33 eV too low (21%), and its energies to free an H atom 0.48 eV too high (18%). Some of the measured barriers count from H₂ dissolved in the oxide, which could move that first error by 0.1 eV (6%) either way. Those are all in Si, SiGe, SiC or SiO₂, and no other material's, passivant's or step's energy was checked. This stack's HSE06 barrier for electrons from Si₀.₂₅Ge₀.₇₅ into amorphous SiO₂, as a mean over its interfaces, is 0.81 eV (26%) under one laboratory's measurement. In 162 cases drawn at random, a wider search from another seed found a top over 0.1 eV lower in r²SCAN for 11, by up to 1.05 eV (65% of its barrier). In 124 cases, VASP's r²SCAN barrier on the same structures differed by 0.01 eV on average (0.9%). A site alone was relaxed once from the clean stack's structure, with no search for lower forms. ", "notes": ["In HSE06 and r²SCAN H214 starts on Si15 alone, and not midway in a bond.", "In r²SCAN another route's end, with the products placed otherwise, lies 0.53 eV under this one's, so the barrier from there is that much higher."], "conventions": "The reaction energy is the end's less the start's. Each is this route's own local minimum, with the reactants or the products side by side, and their lowest form can lie well under it. Atoms keep their numbers in the clean stack, but for added ones and the site's own H, which follow those, and z runs across the layers. Each near atom is given in one periodic image, so a bond may cross the cell's edge. An IAO charge is an atom's charge in our DFT code's intrinsic atomic orbitals. This thin cell's gap is wider than the bulk's, so it can hold a carrier on atoms that it would leave in a thick layer.", "bonds_in_HSE06": {"broken": ["Ge3–H213", "Si15–H214"], "formed": ["H213–H214"]}, "barrier_eV": {"HSE06": 1.13, "HISS": 1.31, "r²SCAN": 1.02}, "reverse_barrier_eV": {"HSE06": 0.38, "HISS": 0.45, "r²SCAN": 0.28}, "reaction_energy_eV": {"HSE06": 0.75, "HISS": 0.86, "r²SCAN": 0.74}, "eV over the neutral dangling bond alone, H₂ in the gas and an electron at the conduction edge of Si₀.₂₅Ge₀.₇₅": {"start": {"HSE06": -0.76, "HISS": -0.86, "r²SCAN": -0.64}, "top": {"HSE06": 0.37, "HISS": 0.45, "r²SCAN": 0.39}, "end": {"HSE06": -0.01, "HISS": 0.0, "r²SCAN": 0.11}}, "agreement_of_the_functionals": {"spread_of_the_barrier": "0.29 eV, or 26% of HSE06's barrier", "all_give_the_reaction_energy_one_sign": true}, "paths": {"HSE06": {"distance_along_it_angstrom": [0.0, 0.3, 0.76, 1.53, 2.02, 2.22, 2.88], "uncorrected_energy_eV": [0.0, 0.03, 0.29, 1.12, 0.96, 0.88, 0.74], "lengths_angstrom": {"Ge3–H213": [1.53, 1.53, 1.54, 1.91, 2.08, 2.12, 2.25], "Si15–H214": [1.5, 1.5, 1.5, 1.83, 2.17, 2.28, 2.56], "H213–H214": [2.41, 2.16, 1.68, 0.88, 0.78, 0.77, 0.76]}}, "r²SCAN": {"distance_along_it_angstrom": [0.0, 0.12, 0.79, 1.21, 1.64, 2.25, 2.86], "uncorrected_energy_eV": [0.0, 0.0, 0.29, 0.77, 1.02, 0.84, 0.73], "lengths_angstrom": {"Ge3–H213": [1.53, 1.53, 1.54, 1.67, 1.92, 2.11, 2.23], "Si15–H214": [1.5, 1.5, 1.51, 1.59, 1.86, 2.28, 2.56], "H213–H214": [2.43, 2.35, 1.67, 1.21, 0.86, 0.77, 0.76]}}}, "hydrogen's_vibrations_in_r²SCAN": {"moving_atoms_with_all_others_held": ["H213", "H214"], "harmonic_modes_per_cm": {"start": [494, 544, 633, 1036, 2009, 2101], "top": [268, 772, 840, 1002, 1069, 2296], "end": [475, 591, 603, 611, 687, 3914]}, "note": "The top's unstable mode needs atoms that are held here, so it isn't among these, and the top's zero-point term keeps a mode too many.", "zero_point_energy_to_add_eV": {"barrier": {"H": -0.035, "D": -0.025}, "reverse_barrier": {"H": -0.039, "D": -0.028}, "reaction_energy": {"H": 0.004, "D": 0.003}}}, "rates": {"about": "Estimates as (kT/h) exp(−barrier/kT), with any zero-point term above, and with no entropy or tunnelling. They are for atoms that already lie as at that end, so the supply of a reactant isn't in them. A barrier under 0.15 eV has none, nor has a path with no top between its ends, or an end that is held or that lies over a dip. The isotope ratio is from the harmonic partition functions of the modes above. An error of 0.1 eV is a factor of 18 at 125 °C, and of 6 at 400 °C.", "forward at 125 °C": {"log10_per_second": {"HSE06": -0.9, "HISS": -3.2, "r²SCAN": 0.5}, "spread_in_decades": 3.7, "rate_over_that_with_D_for_every_moving_H": 1.3}, "forward at 400 °C": {"log10_per_second": {"HSE06": 4.9, "HISS": 3.6, "r²SCAN": 5.8}, "spread_in_decades": 2.2, "rate_over_that_with_D_for_every_moving_H": 1.1}, "reverse at 125 °C": {"log10_per_second": {"HSE06": 8.6, "HISS": 7.7, "r²SCAN": 9.9}, "spread_in_decades": 2.2, "rate_over_that_with_D_for_every_moving_H": 1.6}, "reverse at 400 °C": {"log10_per_second": {"HSE06": 10.6, "HISS": 10.1, "r²SCAN": 11.3}, "spread_in_decades": 1.2, "rate_over_that_with_D_for_every_moving_H": 1.4}}, "electrons_in_HSE06": {"gap of Si₀.₂₅Ge₀.₇₅, eV": 0.83, "start": {"iao_charges": {"H213": -0.05, "H214": -0.16, "Ge3": -0.02, "Si15": 0.58, "Ge20": -0.17}, "localised orbitals over the valence edge of Si₀.₂₅Ge₀.₇₅": [{"eV": -0.36, "spin": "both", "filling": 1.0, "largest_shares": {"Ge20": 0.18, "Si15": 0.06, "Ge31": 0.05, "H214": 0.04}}]}, "top": {"iao_charges": {"H213": 0.07, "H214": -0.12, "Ge3": -0.23, "Si15": 0.61, "Ge20": -0.12}, "localised orbitals over the valence edge of Si₀.₂₅Ge₀.₇₅": [{"eV": -0.11, "spin": "both", "filling": 1.0, "largest_shares": {"Ge3": 0.19, "Ge20": 0.07, "H213": 0.06, "H214": 0.06}}]}, "end": {"iao_charges": {"H213": 0.04, "H214": -0.04, "Ge3": -0.28, "Si15": 0.6, "Ge20": -0.1}, "localised orbitals over the valence edge of Si₀.₂₅Ge₀.₇₅": [{"eV": -0.33, "spin": "both", "filling": 1.0, "largest_shares": {"Ge3": 0.24, "Ge12": 0.05, "Ge17": 0.04, "Ge11": 0.04}}]}}, "ends_in_HSE06": {"start": [{"atom": "H213", "bonds_angstrom": {"Ge3": 1.528}}, {"atom": "H214", "bonds_angstrom": {"Si15": 1.502}}, {"atom": "Ge3", "bonds_angstrom": {"H213": 1.528, "Si108": 2.338, "Ge12": 2.465, "Ge11": 2.476}, "bond_angles_degrees": [97.5, 107.0, 107.5, 110.1, 116.2, 116.9]}, {"atom": "Si15", "bonds_angstrom": {"H214": 1.502, "O111": 1.696, "Si7": 2.389, "Ge23": 2.472, "Ge20": 2.621}}, {"atom": "Ge20", "bonds_angstrom": {"Ge31": 2.421, "Si28": 2.438, "Ge12": 2.479, "Si15": 2.621}, "bond_angles_degrees": [99.0, 103.0, 107.0, 107.2, 111.1, 126.6]}], "end": [{"atom": "H213", "bonds_angstrom": {"H214": 0.762}}, {"atom": "H214", "bonds_angstrom": {"H213": 0.762}}, {"atom": "Ge3", "bonds_angstrom": {"Si108": 2.376, "Ge12": 2.526, "Ge11": 2.554}, "bond_angles_degrees": [88.8, 95.9, 103.2]}, {"atom": "Si15", "bonds_angstrom": {"O111": 1.647, "Si7": 2.348, "Ge23": 2.453, "Ge20": 2.515}, "bond_angles_degrees": [94.3, 99.4, 105.5, 106.7, 124.4, 128.3]}, {"atom": "Ge20", "bonds_angstrom": {"Si28": 2.452, "Ge31": 2.476, "Ge12": 2.48, "Si15": 2.515}, "bond_angles_degrees": [104.3, 105.6, 109.3, 109.4, 110.6, 117.6]}]}, "near_atoms_in_HSE06_angstrom": {"start": {"H214": [0.27, 0.19, 0.19], "H213": [-1.3, -0.36, -1.55], "Si15": [1.71, -0.23, 0.04], "O111": [1.96, 0.67, -1.38], "Ge20": [0.54, -1.64, 1.91], "O110": [-0.2, 2.27, -1.07], "Ge3": [-2.26, -1.39, -0.95], "Si4": [1.25, 2.05, -1.83], "Si10": [-1.09, 2.75, 0.26], "Ge12": [-1.01, -2.96, 0.49], "Ge19": [-2.29, 1.19, 1.8], "Si28": [-0.97, -0.26, 3.24], "Si7": [2.6, -2.3, -0.74], "Ge23": [2.99, 0.97, 1.78], "Ge11": [-3.85, -0.16, 0.49], "Si2": [0.82, -3.94, -0.73], "O200": [-3.36, 0.84, -3.33], "O180": [3.44, -2.52, -2.21], "Ge31": [1.61, -3.19, 3.42], "O177": [-1.11, 1.11, -4.66], "Si108": [-3.83, -2.32, -2.41], "Ge16": [4.28, -2.98, 0.83], "O163": [-4.61, -3.22, -1.32], "Ge39": [3.1, -1.68, 4.66], "O172": [-4.86, -1.23, -3.06], "Si136": [-4.92, 0.36, -3.26], "O211": [-3.46, -3.31, -3.65]}, "top, those over 0.1 Å from the start": {"H214": [0.0, 0.0, 0.0], "H213": [-0.61, -0.21, -0.59], "Si15": [1.79, -0.36, 0.14], "O111": [1.82, 0.62, -1.23], "Ge20": [0.39, -1.64, 1.84], "Ge3": [-2.14, -1.22, -1.13], "Ge12": [-1.11, -2.95, 0.37]}, "end, those over 0.1 Å from the start": {"H214": [-0.44, 0.4, 0.61], "H213": [-0.72, 0.17, -0.06], "Si15": [1.95, -0.44, 0.22], "O111": [1.49, 0.52, -1.04], "Ge20": [0.34, -1.59, 1.77], "O110": [-0.35, 2.37, -1.04], "Ge3": [-2.05, -1.16, -1.3], "Si4": [1.09, 1.95, -1.69], "Si10": [-1.2, 2.82, 0.32], "Ge12": [-1.13, -2.91, 0.27], "Ge19": [-2.42, 1.23, 1.8], "Si28": [-1.05, -0.18, 3.22], "Si7": [2.72, -2.43, -0.75], "Ge23": [3.09, 1.01, 1.83], "Ge11": [-3.76, -0.22, 0.34], "Ge31": [1.6, -3.08, 3.3], "Ge16": [4.35, -3.04, 0.85]}}, "other_routes_in_r²SCAN": ["Its top lies 0.03 eV over the given one's.", "Its top lies 0.13 eV over the given one's."], "run_times": ["r²SCAN relaxation in our DFT code (212 atoms): 55 s on 16 vCPUs (AMD EPYC).", "r²SCAN single point with a search for lower states in our DFT code, 5 runs (211 to 213 atoms): 140 to 192 s each on 16 vCPUs (AMD EPYC).", "sketches of the reaction's routes from a model of springs: 4 s on 2 vCPUs (AMD EPYC).", "searches for saddles and their ends with a learned potential, and not DFT (213 atoms): 90 s on one shared H100.", "r²SCAN single point in our DFT code, 4 runs (213 atoms): 50 to 74 s each on 16 vCPUs (AMD EPYC, Intel Xeon).", "r²SCAN relaxation of a reaction's end in our DFT code, 7 runs (211 to 213 atoms): 81 to 189 s each on 16 vCPUs (AMD EPYC, AMD EPYC 9755, Intel Xeon, Intel Xeon 6975P-C).", "r²SCAN elastic band in our DFT code, 3 runs (213 atoms): 709 to 2,080 s each on 16 vCPUs (AMD EPYC, Intel Xeon).", "HSE06 relaxation in our DFT code (212 atoms): 328 s on 16 vCPUs (AMD EPYC).", "HSE06 single point with a search for lower states in our DFT code, 2 runs (211 to 212 atoms): 38 to 40 s each on one H200.", "HSE06 relaxation of a reaction's end in our DFT code, 2 runs (213 atoms): 429 to 508 s each on 16 vCPUs (AMD EPYC 9755, Intel Xeon 6975P-C).", "HSE06 elastic band in our DFT code (213 atoms): 2,010 s on 32 vCPUs (AMD EPYC).", "HSE06 single point with a search for lower states in our DFT code, 3 runs (213 atoms): 625 to 760 s each on 32 vCPUs (AMD EPYC).", "HSE06 relaxation of a reaction's end in our DFT code (211 atoms): 26 s on one H200.", "HISS single point with a search for lower states in our DFT code, 3 runs (213 atoms): 714 to 1,853 s each on 32 vCPUs (AMD EPYC, Intel Xeon).", "HISS single point with a search for lower states in our DFT code (212 atoms): 64 s on one H100.", "HISS single point with a search for lower states in our DFT code (211 atoms): 66 s on one H200.", "r²SCAN displacements of hydrogen in our DFT code, 3 runs (213 atoms): 522 to 569 s each on 16 vCPUs (Intel Xeon, Intel Xeon 6975P-C)."]}